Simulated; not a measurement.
{"material": "amorphous Hf₆₇Zr₂₀Si₁₃ oxide", "family": "amorphous high-κ oxides", "design": {"base": "Hf", "second": "Zr", "second_percent": 20, "third": "Si", "third_percent": 13, "fourth": null, "fourth_percent": 0, "nitrogen": 0}, "nominal_atomic_percent": {"Hf": 22.33, "O": 66.67, "Si": 4.33, "Zr": 6.67}, "method": "One cell of this glass, which learned potentials quenched from the melt and DFT then relaxed. One cell's values scatter about the glass's. Springs kept the hot anions from pairing. So fast a quench leaves more disorder than a real glass has, and the composition may really crystallise or unmix. VASP then calculated the cells in r²SCAN+rVV10 at one k-point, without spin. A cell counts as relaxed if no force is over 0.15 eV/Å. A learned potential proposes how the ions follow a strain or a field, and directions in which it slides are pinned. That can leave one cell's modulus a fifth too high. The moduli are Voigt's averages, an upper bound. Neighbours are counted within 1.32 times the cation's usual distance to its three nearest anions, and their means are over the cations. The mean bond length averages each kind of bond's median. The formation energy is from the elements' crystals and molecules, whose runs had their own cutoff and k-meshes, with no correction. The electrons' responses are plain r²SCAN's. The spectrum is of independent electrons on a finer mesh, with the empty bands raised by HSE06's shift. Tauc's line is fitted where α is 30,000 to 200,000 per cm, and no gap is given where it ends well below the cells' lowest transitions. The index is at 633 nm, from ε∞ in a finite field, with that spectrum's dispersion.", "check_against_measurements": {"summary": "Against measurements on dense films and bulk glasses of oxides and oxynitrides, this method's mean error, and its root-mean-square error in a change, were: density 1% low and 5% (45 cases); Young's modulus 18% low and 21% (29 cases); index 1% high and 3% (34 cases); dielectric constant κ 3% low and 37% (76 cases); Tauc gap 13% low and 23% (31 cases, and 1 with no value). Over amorphous materials of all sorts, they were 1% high and 2% for 50 bond lengths, and 1% high and 13% for 53 coordination numbers. No formation energy or thermal conductivity was compared.", "properties": {"density": {"bar": "met", "least_change_taken_as_resolved": "12%"}, "Young's modulus": {"bar": "missed, with an error in a change of 21% (23% among films), against a bar of 11% and 64% for predicting no change", "least_change_taken_as_resolved": "26%"}, "refractive index": {"bar": "missed, with an error in a change of 4.1% among films, against a bar of 3.5% and 19% for predicting no change", "least_change_taken_as_resolved": "7%"}, "dielectric constant κ": {"bar": "missed, with an error in a change of 37% (45% among films), against a bar of 15% and 90% for predicting no change", "least_change_taken_as_resolved": "57%"}, "Tauc gap": {"bar": "missed, with an error in a change of 23%, against a bar of 9% and 39% for predicting no change", "least_change_taken_as_resolved": "26%"}, "mean bond length": {"bar": "missed, with an error in a change of 2.7% among films, against a bar of 2% and 22% for predicting no change", "least_change_taken_as_resolved": "4%"}, "mean coordination number": {"bar": "missed, with an error in a change of 13% (15% among films), against a bar of 10% and 69% for predicting no change", "least_change_taken_as_resolved": "17%"}}}, "atoms_in_the_cell": {"Hf": 23, "O": 68, "Si": 4, "Zr": 7}, "density_g_per_cm3": 7.824, "youngs_modulus_gpa": 148.21, "mean_coordination": 6.147, "mean_bond_length_angstrom": 2.081, "formation_energy_ev_per_atom": -3.605, "bulk_modulus_gpa": 140.798, "shear_modulus_gpa": 55.947, "failures": [], "structure_from_the_learned_potential": {"cubic_cell_side_angstrom": 10.822, "positions_angstrom": {"Hf": [[10.544, 3.313, 3.281], [5.999, 2.797, 4.991], [8.294, 5.567, 5.8], [10.469, 2.543, 10.43], [1.521, 7.915, 0.725], [2.318, 7.63, 7.084], [0.703, 5.525, 5.515], [4.003, 10.741, 6.029], [4.371, 7.545, 1.981], [1.774, 2.903, 7.43], [10.361, 5.488, 0.901], [9.889, 9.034, 6.257], [8.563, 0.318, 9.978], [4.692, 4.623, 7.493], [10.027, 6.95, 8.485], [7.226, 5.184, 2.169], [6.689, 2.224, 1.064], [0.673, 0.903, 5.181], [3.226, 2.461, 10.48], [5.785, 1.514, 8.736], [6.594, 8.13, 4.591], [2.004, 8.99, 3.86], [8.748, 1.937, 6.945]], "O": [[9.861, 0.271, 6.331], [10.67, 6.984, 2.544], [8.003, 6.57, 3.762], [9.953, 4.587, 4.741], [1.632, 5.655, 0.848], [9.904, 1.467, 3.868], [7.422, 1.246, 5.359], [7.577, 0.257, 8.063], [6.384, 9.81, 3.334], [8.596, 6.817, 1.327], [9.13, 4.52, 2.276], [7.991, 9.409, 5.54], [10.802, 2.627, 6.516], [9.923, 6.974, 5.787], [2.789, 9.162, 5.8], [3.02, 3.401, 1.5], [0.291, 9.661, 4.714], [5.439, 9.219, 5.847], [4.975, 7.096, 3.988], [1.936, 9.713, 10.516], [6.03, 8.613, 9.242], [7.151, 4.253, 0.44], [5.521, 4.781, 5.537], [5.059, 10.65, 7.792], [9.821, 4.476, 10.055], [5.984, 5.326, 8.693], [8.771, 8.545, 7.942], [4.055, 3.421, 4.078], [2.314, 1.172, 6.647], [5.225, 2.781, 10.359], [3.345, 8.558, 8.41], [6.512, 3.483, 2.95], [0.481, 8.475, 7.632], [9.733, 1.558, 8.771], [1.538, 4.826, 3.396], [1.407, 2.473, 9.454], [8.22, 6.65, 9.652], [0.031, 7.124, 10.362], [7.024, 7.097, 6.273], [5.455, 9.314, 0.925], [2.382, 7.547, 2.51], [3.921, 9.472, 2.839], [0.909, 5.982, 7.508], [3.855, 5.547, 2.436], [7.805, 3.602, 5.878], [10.665, 0.535, 0.252], [1.411, 2.379, 3.93], [6.131, 6.75, 1.361], [7.582, 1.018, 2.378], [3.464, 7.749, 0.166], [8.98, 5.313, 7.654], [3.797, 6.247, 6.724], [1.004, 9.613, 1.966], [7.445, 2.8, 8.436], [8.815, 8.945, 3.13], [2.322, 4.259, 6.007], [2.408, 0.188, 4.184], [5.182, 2.584, 6.973], [2.272, 1.091, 1.191], [3.334, 3.678, 8.661], [4.955, 1.013, 1.921], [0.295, 3.471, 1.327], [3.869, 0.744, 9.714], [6.624, 0.662, 10.432], [8.542, 9.376, 0.017], [4.761, 1.095, 4.615], [1.941, 6.996, 5.003], [8.581, 2.072, 0.258]], "Si": [[9.145, 7.447, 2.761], [5.254, 10.269, 2.268], [2.44, 4.843, 2.021], [1.236, 10.739, 0.783]], "Zr": [[8.281, 0.095, 3.882], [3.262, 1.817, 3.172], [7.242, 7.954, 10.787], [7.72, 4.64, 9.298], [6.78, 9.215, 7.424], [3.782, 5.412, 4.632], [4.132, 9.518, 9.836]]}}, "structure_relaxed_by_dft": {"cubic_cell_side_angstrom": 10.805, "positions_angstrom": {"Hf": [[10.524, 3.326, 3.268], [5.99, 2.804, 4.99], [8.261, 5.542, 5.79], [10.451, 2.525, 10.406], [1.51, 7.896, 0.728], [2.312, 7.613, 7.071], [0.708, 5.498, 5.508], [4.007, 10.696, 5.99], [4.364, 7.54, 1.981], [1.795, 2.897, 7.424], [10.342, 5.47, 0.879], [9.879, 9.027, 6.26], [8.542, 0.289, 9.942], [4.693, 4.631, 7.503], [10.005, 6.936, 8.464], [7.187, 5.156, 2.165], [6.678, 2.21, 1.04], [0.691, 0.909, 5.182], [3.22, 2.458, 10.47], [5.772, 1.509, 8.703], [6.683, 8.149, 4.531], [1.987, 8.975, 3.849], [8.746, 1.927, 6.942]], "O": [[9.864, 0.277, 6.328], [10.656, 7.002, 2.521], [7.997, 6.477, 3.761], [9.925, 4.568, 4.749], [1.628, 5.654, 0.851], [9.896, 1.485, 3.884], [7.398, 1.248, 5.334], [7.551, 0.271, 8.033], [6.354, 9.862, 3.362], [8.568, 6.771, 1.324], [9.108, 4.5, 2.262], [7.986, 9.442, 5.558], [10.805, 2.636, 6.516], [9.908, 6.956, 5.787], [2.764, 9.141, 5.793], [3.019, 3.404, 1.515], [0.263, 9.645, 4.688], [5.443, 9.203, 5.791], [5.045, 7.094, 3.957], [1.932, 9.701, 10.51], [6.017, 8.596, 9.227], [7.135, 4.234, 0.439], [5.572, 4.808, 5.552], [5.044, 10.63, 7.757], [9.811, 4.456, 10.023], [5.985, 5.33, 8.705], [8.755, 8.554, 7.944], [4.044, 3.459, 4.102], [2.331, 1.173, 6.619], [5.219, 2.769, 10.336], [3.334, 8.551, 8.394], [6.49, 3.457, 2.955], [0.482, 8.459, 7.62], [9.721, 1.541, 8.748], [1.452, 4.808, 3.371], [1.41, 2.461, 9.434], [8.231, 6.628, 9.639], [0.034, 7.103, 10.336], [7.043, 7.13, 6.248], [5.454, 9.294, 0.943], [2.379, 7.533, 2.506], [3.906, 9.46, 2.843], [0.909, 5.969, 7.504], [3.826, 5.553, 2.464], [7.796, 3.573, 5.876], [10.63, 0.525, 0.248], [1.414, 2.376, 3.927], [6.105, 6.72, 1.334], [7.612, 1.016, 2.342], [3.458, 7.739, 0.166], [8.964, 5.298, 7.636], [3.82, 6.261, 6.733], [0.988, 9.604, 1.973], [7.433, 2.797, 8.407], [8.641, 8.832, 3.197], [2.346, 4.268, 6.014], [2.413, 0.181, 4.185], [5.174, 2.603, 6.964], [2.26, 1.097, 1.196], [3.342, 3.676, 8.664], [4.941, 1.027, 1.905], [0.295, 3.462, 1.308], [3.86, 0.743, 9.689], [6.606, 0.642, 10.402], [8.517, 9.348, 0.051], [4.749, 1.118, 4.598], [1.965, 6.963, 4.991], [8.556, 2.066, 0.209]], "Si": [[9.113, 7.382, 2.761], [5.235, 10.269, 2.273], [2.417, 4.839, 2.034], [1.227, 10.724, 0.788]], "Zr": [[8.275, 0.128, 3.886], [3.259, 1.841, 3.18], [7.218, 7.923, 10.761], [7.723, 4.62, 9.287], [6.749, 9.191, 7.39], [3.831, 5.455, 4.651], [4.122, 9.503, 9.825]]}}, "run_times": ["melt and quench on the learned potential PET-MAD-S 1.6 (with VASP's single points, to correct its pressure), 6 runs (99 to 102 atoms): 6,994 to 7,560 s each on 4 vCPUs (AMD EPYC).", "r²SCAN+rVV10 relaxation in VASP, 6 runs (99 to 102 atoms): 458 to 1,005 s each on 16 vCPUs (AMD EPYC).", "r²SCAN response to a field in VASP, 4 runs (99 to 102 atoms): 974 to 2,151 s each on 16 vCPUs (AMD EPYC, Intel Xeon).", "r²SCAN+rVV10 force constants in VASP, 4 runs (99 to 102 atoms): 463 to 751 s each on 16 vCPUs (AMD EPYC, Intel Xeon).", "r²SCAN+rVV10 elastic constants in VASP, 6 runs (99 to 102 atoms): 769 to 1,354 s each on 16 vCPUs (AMD EPYC, Intel Xeon).", "HSE06 levels in VASP, 4 runs (99 to 102 atoms): 252 to 366 s each on 16 vCPUs (AMD EPYC).", "r²SCAN optical spectrum in VASP, 4 runs (99 to 102 atoms): 563 to 943 s each on 16 vCPUs (AMD EPYC)."]}